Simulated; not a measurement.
{"formula": "Sr3Pt2O6", "space_group": "C2/c", "property": "spin–orbit splittings at the band edges", "method": {"name": "r²SCAN with spin–orbit coupling", "program": "dft", "known_error": "In our tests on 11 semiconductors with no atom heavier than tellurium, r²SCAN's split-off energies were typically 5% under the measured ones (in Carrier and Wei, arXiv:cond-mat/0403409), while its gaps are usually too narrow, and its spin splittings have had only one test against measurement (Sakano et al., arXiv:1205.3005)."}, "notes": ["The bands, and so the gap, were made self-consistent with spin–orbit coupling, with no atom moved.", "The crystal has an inversion, which with time reversal keeps every level twofold, so no band's spins are split.", "Coordinates of k are in the reciprocal axes of the conventional cell.", "The remaining notes are on the crystal's structure and ground state.", "In our tests on compounds of Rh, Ir, Pd, Pt or Au with oxygen or a halogen, the gap in r²SCAN was typically 30 to 50% narrower than HSE06's, which may itself be too wide."], "values": {"r²SCAN_gap_without_the_coupling_eV": 2.24, "r²SCAN_gap_with_the_coupling_eV": 2.21, "valence_top_at": "Γ", "conduction_bottom_at": "near k = (0.67, 0, −0.08)", "valence_spin_splitting_meV": 0, "valence_spin_splitting_coefficient_α_eV_Å": 0, "conduction_spin_splitting_meV": 0, "conduction_spin_splitting_coefficient_α_eV_Å": 0}, "structure": {"cell": {"a": 9.511, "b": 9.869, "c": 6.77, "beta": 90.96}, "sites": [["Sr", "4e", 0, 0.5913, 0.25], ["Sr", "8f", 0.1826, 0.075, 0.6258], ["Pt", "4c", 0.25, 0.25, 0], ["Pt", "4e", 0, 0.1804, 0.25], ["O", "8f", 0.054, 0.1737, 0.9585], ["O", "8f", 0.1574, 0.4324, 0.0636], ["O", "8f", 0.2148, 0.1849, 0.28]], "relaxed_in": "r²SCAN", "starting_structure": "a guess, made by putting other elements into another crystal's structure, and relaxing or resizing it with learned potentials"}, "ground_state": {"method": "r²SCAN", "program": "dft", "energy_above_hull_meV_per_atom": 0, "magnetic_order": "none"}, "notes_on_the_results": {"notes": ["Without the coupling, neither edge is a threefold level that lies clear of the other bands, so no split-off energy is given."]}, "run_times": {"this_property": ["r²SCAN+SOC single point with band energies (22 atoms, 32 k-points, with a search for the band edges over many further k-points): 27 s on 16 vCPUs (AMD EPYC)."]}}